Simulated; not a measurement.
{"formula": "CeCuAl", "space_group": "P-62m", "property": "surface energy and work function", "of": {"face": "(1 1 -2 0)", "terminations": ["Ce, with 3 Cu at 0.54 Å beneath it as cut", "2 Ce, with Al at 0.13 Å beneath it as cut"]}, "method": {"name": "r²SCAN on a slab", "program": "dft"}, "notes": ["The slab's two sides differ, so its energy and stress are their means, and any pair of numbers is in the order of the terminations.", "The slab is bare and stoichiometric. A learned potential (PET-OMat) chose its cut and starting positions, from which r²SCAN relaxed it, with its middle held.", "The remaining notes are on the crystal's structure and ground state.", "r²SCAN leaves the 4f electron of trivalent Ce at the Fermi level, which can make an insulator a metal. A partly filled 4f shell has several states in r²SCAN, and a calculation can end in one that is up to 0.1 eV per atom above the lowest.", "r²SCAN can give a metal moments that are too large, or that the real one lacks, and can choose the wrong order."], "caution": "Some of these results are doubtful; see the notes after them.", "structure": {"cell": {"a": 7.035, "c": 4.231}, "sites": [["Ce", "3f", 0.4238, 0, 0], ["Cu", "1a", 0, 0, 0], ["Cu", "2d", "1/3", "2/3", 0.5], ["Al", "3g", 0.7701, 0, 0.5]], "relaxed_in": "r²SCAN", "starting_structure": "a calculated one from the Materials Project", "slab": {"atoms": 36, "thickness_A": 14.1, "surface_cell": {"a": 4.23, "b": 12.18, "gamma": 90.0}}}, "values": {"mean_surface_energy_J_per_m2": null, "work_function_eV": null}, "ground_state": {"method": "r²SCAN", "program": "dft", "energy_above_hull_meV_per_atom": 5, "magnetic_order": "antiferromagnetic"}, "notes_on_the_results": {"notes": ["Those differ slightly, which adds to the error of any difference between the runs, and can by itself fail a check.", "The slab, or the cell that it's set against, may not have kept the crystal's state of spins and orbitals. So its figures are unreliable, and none is given as a value.", "The cut breaks 15.5 Ce–Al (3.34 Å), 13.6 Ce–Cu (2.97 to 2.99 Å), 7.8 Ce–Ce (3.62 to 3.65 Å), 7.8 Cu–Al (2.66 to 2.78 Å) and 3.9 Al–Al (2.80 Å) bonds per nm², for the two new faces together.", "The remaining notes are on the crystal's structure and ground state.", "The crystal lies 5 meV per atom above another structure of this formula, one built by analogy with a form of CeAuAl, in space group Pnma.", "In its magnetic order, a distortion shifts atoms by up to 0.01 Å, which is averaged out in the structure that is given."], "on_the_method": {"known_error": "None applies, since it gives no value."}}, "run_times": {"this_property": ["The learned potential PET-OMat, first guess at the structure, which DFT may not use (18 atoms): 7 s on 4 vCPUs (AMD EPYC).", "The learned potential PET-OMat, screening and relaxations of candidate slabs, 5 runs: from 22 s (at most 96 atoms, 1 face) to 3.4 min (at most 96 atoms, 9 faces) on 16 vCPUs, summing to 8.2 min.", "r²SCAN relaxation in a fixed cell, with its SCF unconverged, 3 runs (spin-polarised, cell with vacuum): from 11 min (18 atoms, 54 k-points) to 47 min (36 atoms, 27 k-points) on 16 vCPUs (Intel Xeon), summing to 86 min.", "r²SCAN relaxation in a fixed cell, 3 runs (spin-polarised, cell with vacuum): from 36 min (18 atoms, 54 k-points, 5 steps) to 3.4 h (36 atoms, 27 k-points, 7 steps) on 32 vCPUs (Intel Xeon), summing to 6.4 h.", "r²SCAN single point (18 atoms, 104 k-points, spin-polarised, cell with vacuum): 56 min on 16 vCPUs (Intel Xeon).", "r²SCAN single point, 5 runs (spin-polarised): from 20 min (18 atoms, 650 k-points) to 3.5 h (36 atoms, 65 k-points, cell with vacuum) on 32 vCPUs (Intel Xeon), summing to 7.5 h.", "r²SCAN relaxation in a fixed cell (54 atoms, 18 k-points, spin-polarised, cell with vacuum, 6 steps): 31 min on 16 vCPUs (Intel Xeon).", "r²SCAN single point (54 atoms, 40 k-points, spin-polarised, cell with vacuum): 1.8 h on 16 vCPUs (Intel Xeon).", "r²SCAN single point, with its SCF unconverged, 2 runs (36 atoms, 65 k-points, spin-polarised, cell with vacuum): 93 min to 1.9 h each on 16 vCPUs.", "Together these used 576 vCPU-hours.", "These runs were for 4 cuts of its faces together."]}}